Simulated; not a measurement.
{"formula": "Cs2UBr5Cl", "space_group": "I4mm", "property": "relaxed structure and formation energy", "method": {"name": "r²SCAN+U (U = 1 eV on uranium)", "program": "dft", "known_error": "On oxides and halides of Ce and uranium in our tests, it missed measured formation enthalpies by 0.04 eV per atom on average."}, "notes": ["A learned potential took the relaxation's first steps, and DFT finished it. No distortion of lower symmetry was looked for, except any that an order of spins or orbitals brings, so the crystal may be unstable against one.", "The values with spin–orbit coupling rest on a further run, with no atom moved and the spins started along c. All the others leave it out.", "The hull is built from a list of measured and predicted phases of these elements, in the same method. Most of those were relaxed by a learned potential and then loosely by DFT, which in a few left the potential's cell as it was.", "The energies of the metals with a U, and of O₂, F₂ and Cl₂, each have a shift that is fitted to measured formation enthalpies.", "A label such as Br1 counts that element's sites, in the structure's order.", "The formation energy is relative to bcc Cs, uranium's fitted energy, solid Br₂ and Cl₂'s fitted energy.", "Our list of phases has no other structure of this formula, so none was compared.", "The moments on uranium are the spins alone, without the orbital moment, which opposes the spin and is usually as large or larger. The real moments on uranium, and their order, may be quite different, or they may vanish.", "Uranium has no stable isotope, so this crystal is radioactive.", "The formation energy isn't corrected for spin–orbit coupling.", "In our tests on UO₂, CeO₂ and CeF₃, the gap in r²SCAN+U was about 1 to 3 eV too narrow (against the measured gaps in Chen and Kaltsoyannis, J. Phys. Chem. C 126, 11426, 2022; Lukens et al., Chemical Science, 2023; and Itoh et al., Journal of Luminescence, 2009).", "With spin–orbit coupling a gap in r²SCAN+U is usually too narrow, so it needn't be nearer the real one than the gap without.", "r²SCAN+U can choose the wrong magnetic order, or give one to a crystal that really has none."], "caution": "Some of these results are doubtful; see the notes after them.", "structure": {"cell": {"a": 7.931, "c": 11.054}, "sites": [["Cs", "4b", 0, 0.5, 0], ["U", "2a", 0, 0, 0.2484], ["Br", "2a", 0, 0, 0.5], ["Br", "8c", 0.249, 0.249, 0.2505], ["Cl", "2a", 0, 0, 0.0125]], "relaxed_in": "r²SCAN+U (U = 1 eV on uranium)", "before_relaxation": {"source": "a calculated one from the Alexandria database", "space_group": "I4mm", "cell": {"a": 8.089, "c": 11.263}, "sites": [["Cs", "4b", 0, 0.5, 0], ["U", "2a", 0, 0, 0.2489], ["Br", "2a", 0, 0, 0.4957], ["Br", "8c", 0.2443, 0.2443, 0.2505], ["Cl", "2a", 0, 0, 0.0183]]}}, "values": {"formation_energy_eV_per_atom": -1.972, "energy_above_hull_meV_per_atom": 2, "band_gap_eV": 1.73, "gap_is_direct": false, "least_direct_gap_eV": 1.83, "density_g_per_cm3": 4.48, "volume_Å3_per_atom": 38.63, "magnetic_order": "ferromagnetic", "kind_of_order_is_decided_in_this_method": false, "net_moment_μB_per_formula_unit": 2.0, "band_gap_with_spin_orbit_eV": 1.6, "dimensions_of_bonding": 3, "is_polar": true, "nearest_neighbours_Å": {"U–Cl": 2.61, "U–Br": 2.78, "Cs–Br": 3.93}, "neighbours": {"Cs": "10 Br (4 at 3.93, 4 at 3.94 and 2 at 3.97 Å) and 2 Cl at 3.97 Å [CsBr₁₀Cl₂ cuboctahedron]", "U": "1 Cl at 2.61 Å and 5 Br (1 at 2.78 and 4 at 2.79 Å) [UClBr₅ octahedron]", "Br1": "1 U at 2.78 Å and 4 Cs at 3.97 Å", "Br2": "1 U at 2.79 Å and 4 Cs (2 at 3.93 and 2 at 3.94 Å)", "Cl": "1 U at 2.61 Å and 4 Cs at 3.97 Å"}, "lowest_mixture_of_other_formulas": [{"formula": "Cs2UBr6", "space_group": "I4/mmm", "share_of_atoms": 0.833, "formation_energy_eV_per_atom": -1.912, "structure_is_from": "the Materials Project"}, {"formula": "Cs2UCl6", "space_group": "P-3m1", "share_of_atoms": 0.167, "formation_energy_eV_per_atom": -2.285, "structure_is_from": "the Materials Project"}], "energy_above_that_mixture_meV_per_atom": 2}, "notes_on_the_results": {"notes": ["Another state ties with parallel spins, which are shown by convention.", "The relaxed crystal is itself among the listed phases, one from Alexandria.", "The magnetic order is undecided, since the lowest states are too close to rank with confidence. The spins lie 7.9 Å or more apart and hardly couple, so they would be paramagnetic at all but the lowest temperatures.", "The gap depends on the order: in r²SCAN+U and on the same k-points, another state, with opposed spins and no net moment, has a gap that is 0.09 eV wider.", "An order of the f orbitals strains the crystal by up to 0.4% and shifts atoms by up to 0.08 Å, which is averaged out in the structure that is given.", "Occupations of the f shells' natural orbitals, out of 1 for each spin, with U = 1 eV on uranium: U, majority 1.00 × 2, 0.16, 0.15, 0.07, 0.04 × 2 and minority 0.09 × 2, 0.08, 0.04 × 2, 0.03, 0.00. These 5f orbitals are found without spin–orbit coupling, which would mix them, so the real states are combinations of them.", "The electrons with a U may settle in several states, and this is the lowest that a search found in this cell. The orbitals with a U have less symmetry than the starting structure, and the atoms were free to follow.", "Both edges of the gap belong to the majority spin. The least direct gap within one spin lies at the zone-boundary point k = (0.5, 0, 0.5). Here k is in the reciprocal axes of the conventional cell."]}, "run_times": {"relaxation_and_ground_state": ["The learned potential PET-OMat, first guess at the structure, which DFT may not use (9 atoms): 9 s on 4 vCPUs (Intel Xeon).", "r²SCAN+U single point, 13 runs: from 15 s (9 atoms, 16 k-points, light settings) to 2.0 min (9 atoms, 3×3×3 k-mesh, spin-polarised) on 4 vCPUs (Intel Xeon), summing to 12 min.", "r²SCAN+U search for the lowest filling of the orbitals, 3 runs (9 atoms, 2×2×2 k-mesh, spin-polarised, light settings): 35 s to 3.8 min each on 4 vCPUs (Intel Xeon), summing to 5.9 min.", "r²SCAN+U relaxation (9 atoms, 3×3×3 k-mesh, spin-polarised, 17 steps): 14 min on 4 vCPUs (Intel Xeon).", "r²SCAN+U relaxation, 5 runs (spin-polarised): from 75 s (9 atoms, 3×3×3 k-mesh, 2 steps) to 5.3 min (9 atoms, 3×3×3 k-mesh, 19 steps) on 16 vCPUs, summing to 15 min.", "r²SCAN+U single point with band energies, 3 runs (9 atoms, 128 k-points, spin-polarised): from 29 s (bands at 72 k-points) to 1.9 min (bands at 66 k-points) on 16 vCPUs, summing to 3.3 min.", "r²SCAN+U single point with band energies (9 atoms, 16 k-points, bands at 16 k-points, spin-polarised): 76 s on 4 vCPUs (Intel Xeon).", "r²SCAN+U+SOC single point with band energies, 2 runs (9 atoms, 16 k-points): 93 s (bands at 16 k-points) and 11 min (with a search for the band edges over many further k-points) on 16 vCPUs (Intel Xeon).", "Together these used 10 vCPU-hours."]}}